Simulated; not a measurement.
{"formula": "Sr3Al3TaSi2O14", "space_group": "P321", "property": "Seebeck coefficient against doping and temperature", "of": {"carriers": "electrons"}, "method": {"name": "Boltzmann equation at a constant relaxation time, on HSE06's bands with spin–orbit coupling, as our own script fitted them to its levels and r²SCAN's", "program": "The DFT code and BoltzTraP2 26.3.1"}, "notes": ["BoltzTraP2 interpolated the bands from 45 k-points that symmetry leaves distinct, and misses further points near the edges by about 2 meV.", "Each mass is that of one parabolic band with as many electrons and the same conductivity or Seebeck coefficient.", "While one sign of carrier conducts, the coefficient depends on how the relaxation time changes with energy, and not on its length. The second set of values has scattering in proportion to the density of states, which in doped crystals missed measurements by more, nearly always falling short, and sometimes had the wrong sign.", "The highest power factor is sought among the dopings of 10¹⁷ to 10²¹ per cm³ that give the coefficient the carriers' own sign, and leave the Fermi level within 0.5 eV of the gap.", "Doping only moves the Fermi level in the static crystal's bands, which is crude at 10²¹ per cm³. Phonon drag and polarons are left out, and whether the crystal can be so doped or so heated isn't calculated.", "The remaining notes are on the crystal's structure and ground state.", "In a wide-gap oxide of Ti, V, Nb, Ta, Mo or W, the gap in r²SCAN is typically 0 to 15% below the measured edge of absorption, by our tests."], "caution": "Some of these results are doubtful; see the notes after them.", "structure": {"cell": {"a": 8.234, "c": 5.006}, "sites": [["Sr", "3e", 0.4263, 0, 0], ["Al", "3f", 0.742, 0, 0.5], ["Ta", "1a", 0, 0, 0], ["Si", "2d", "1/3", "2/3", 0.4711], ["O", "2d", "1/3", "2/3", 0.79], ["O", "6g", 0.1032, 0.2231, 0.7638], ["O", "6g", 0.1651, 0.694, 0.3415]], "relaxed_in": "r²SCAN", "starting_structure": "a calculated one from the Materials Cloud three-dimensional crystals database, as copied in the data set Massive Atomic Diversity"}, "values": {"net_doping_per_cm3": [1e+18, 1e+19, 1e+20, 1e+21], "seebeck_coefficient_microvolt_per_K": {"300 K": [-735, -537, -343, -157], "600 K": [-774, -576, -377, -173], "900 K": [-786, -588, -389, -184]}, "seebeck_coefficient_with_scattering_by_density_of_states_microvolt_per_K": {"300 K": [-599, -401, -214, -99], "600 K": [-726, -528, -331, -150], "900 K": [-778, -581, -383, -192]}, "seebeck_coefficient_by_axis_microvolt_per_K": {"a": {"300 K": [-627, -429, -235, -53], "600 K": [-705, -507, -309, -111], "900 K": [-760, -563, -365, -175]}, "c": {"300 K": [-748, -549, -354, -163], "600 K": [-778, -580, -381, -175], "900 K": [-787, -589, -390, -184]}}, "conductivity_over_relaxation_time_1e18_per_ohm_m_s": {"300 K": [0.0063, 0.062, 0.61, 5.4], "600 K": [0.0044, 0.044, 0.43, 4.0], "900 K": [0.0032, 0.032, 0.32, 2.9]}, "conductivity_over_relaxation_time_by_axis_1e18_per_ohm_m_s": {"a": {"300 K": [0.00099, 0.0098, 0.087, 0.41], "600 K": [0.00033, 0.0033, 0.032, 0.22], "900 K": [0.00019, 0.0019, 0.019, 0.15]}, "c": {"300 K": [0.017, 0.17, 1.6, 15], "600 K": [0.012, 0.12, 1.2, 11], "900 K": [0.0093, 0.093, 0.92, 8.4]}}, "fermi_level_above_the_conduction_band_bottom_eV": {"300 K": [-0.15, -0.09, -0.02, 0.04], "600 K": [-0.36, -0.24, -0.12, 0.01], "900 K": [-0.59, -0.41, -0.23, -0.04]}, "conductivity_mass_in_electron_masses": {"300 K": [4.5, 4.5, 4.6, 5.3], "600 K": [6.4, 6.4, 6.5, 7.1], "900 K": [8.7, 8.7, 8.8, 9.7]}, "seebeck_mass_in_electron_masses": {"300 K": [6.5, 6.5, 6.6, 6.5], "600 K": [4.4, 4.4, 4.4, 3.8], "900 K": [3.2, 3.2, 3.2, 2.8]}, "highest_power_factor_over_relaxation_time_1e10_W_per_m_K2_s": {"300 K": 14, "600 K": 12, "900 K": 9.9}, "doping_at_that_power_factor_per_cm3": {"300 K": 8e+20, "600 K": 8e+20, "900 K": 8e+20}, "seebeck_coefficient_at_that_power_factor_microvolt_per_K": {"300 K": -177, "600 K": -198, "900 K": -202}, "gap_of_these_bands_eV": 6.38}, "ground_state": {"method": "r²SCAN", "program": "dft", "energy_above_hull_meV_per_atom": 0, "magnetic_order": "none"}, "notes_on_the_results": {"notes": ["The bands are r²SCAN's, corrected by a fit to HSE06's own levels at 36 k-points. Near the edges the fit misses a point that is left out of it by about 2 meV, on average.", "The bands have a gap of 6.38 eV, against a gap of 5.23 eV in r²SCAN with spin–orbit coupling.", "Within 0.3 eV of their bottom, the conduction bands have minima at Γ (one valley), at H (one valley, 0.05 eV higher), at a point near k = (0.18, 0.33, 0.14) (2 valleys, with one spin, 0.22 eV higher) and at A (one valley, with one spin, 0.30 eV higher). Here k is in the reciprocal axes of the conventional cell. Valleys with a barrier of under 15 meV between them count as one. Where the coupling parts the spins, a valley that is named for a point may lie beside it.", "The values without an axis are for grains of all orientations side by side. It can conduct under 5% as well in the plane of a and b as it does at best, so the coefficient there is of little use."], "on_the_method": {"known_error": "In our only tests with gaps over 1 eV in r²SCAN, on three oxides and TiCoSb, whose gaps reach 2.2 eV, it fell short of all 14 measured coefficients, typically by a third."}}, "run_times": {"this_property": ["r²SCAN+SOC single point with band energies, 3 runs (23 atoms, 36 k-points): from 24 s (bands at 6 k-points) to 67 s (bands at 58 k-points) on 16 vCPUs (AMD EPYC), summing to 2.1 min.", "Gaussian-process model of a hybrid's correction to the bands, 3 runs: 2 s each on 4 vCPUs (AMD EPYC), summing to 6 s.", "HSE06+SOC single point with band energies, 2 runs (23 atoms, 16 k-points, light settings): 5.7 min (bands at 12 k-points) and 8.1 min (bands at 18 k-points) on 16 vCPUs (AMD EPYC).", "BoltzTraP2, band interpolation and Boltzmann transport (23 atoms, 34 bands, 45 irreducible k-points): 8 s on 4 vCPUs (AMD EPYC).", "BoltzTraP2, band interpolation and search for valleys (23 atoms, 34 bands, 45 irreducible k-points): 3 s on 4 vCPUs (AMD EPYC).", "Together these used 4.3 vCPU-hours."]}}